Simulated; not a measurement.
{"material": "amorphous TiO₂", "defect": "Fe in place of Ti", "method": "These results are calculated by density functional theory, in the hybrid HSE06 unless a key names another functional. The film is modelled by 6 periodic cells, with no surface, which were chosen from 8 for a low energy and a wide gap. First the learned potential PET-MAD-S 1.6 quenched them from the melt at about 50 K/ps, with springs to keep hot anions from pairing. r²SCAN then aged each by keeping whichever of over 100 local disturbances lowered it, and r²SCAN+rVV10 relaxed it to zero stress. Plain r²SCAN then relaxed its atoms once more. Each site is a random Ti atom of a cell. The film only relaxes about the defect, and isn't melted or annealed with it, so an impurity that was there during growth may be bonded otherwise. Our plane-wave PAW DFT code relaxed each charge at fixed volume and spin, first in r²SCAN (500 eV) from distorted starts and from the neighbouring charges' structures, and then in HSE06 (450 eV) from the best of those, and at some sites also from the bond that two holes make in the cell with nothing added, at Γ. Spin–orbit coupling and zero-point motion are left out. Charged cells have Kumagai and Oba's correction, and vertical levels that of Gake et al., both in our own code, with the film's dielectric constants from perturbation theory in r²SCAN, at Γ in one to three of its cells. A carrier that is trapped away from the defect gets a point charge of its own, even in a neutral cell. Where such a neutral has one pair and no spin, the defect's point charge is shifted by the dipole of the ions' moves. With a distant carrier the correction is rough, and can be off by more than the error stated below.", "known_error": "In our tests, mostly on vacancies, H and main-group guests in oxides and nitrides, a site's thermodynamic level in HSE06 moved by 0.05 eV in VASP at the same structures (root mean square), by 0.2 in a cell four times as large, and by 0.2 with 60% more starts, which moved a mean of six sites by 0.1. Most hardly moved, and a few by 1 eV or more. Those starts moved HSE06's vertical levels by 0.4 eV, and formation energies in both HSE06 and r²SCAN by 0.2, apart from two sites in Si₃N₄. Where we compared them, HSE06's gaps of such cells lay from about 1.5 eV under measured ones (SiO₂ and AlN) to about 1 over (Nb₂O₅), so whether a level near an edge is in a real film's gap isn't settled.", "check_against_measurements": "In HSE06, eleven vertical levels in amorphous oxides were 0.9 eV from measured absorption, photoemission and detrapping energies (root mean square), which misses our bar of 0.6, though an absorption also has the attraction that these leave out. The error in a change was 1.2 eV, against 2.1 for predicting none. HSE06's thermodynamic levels in two silicate glasses failed against redox potentials in melts: under 80% of pairs were in order, and changes were worse than predicting none. A melt compensates each charge and these cells don't, and the errors follow the defect's charge, by about 1 eV for each unit.", "definitions": "A level is the Fermi level at which two relaxed charges are equal in energy, whatever barrier lies between them. A vertical level keeps the atoms of its first charge, and has no attraction between electron and hole. Each method's edges are its own highest filled and lowest empty levels of the same cell with nothing added. They can be tail states, and they and the film's own traps can lie on the miscoordinated atoms that a fast quench leaves. U is the level at which a charge gains an electron less that at which it loses one. It is given only at sites where every carrier is on or beside the defect, and the spin on the Fe changes in both steps with no bond between anions made or broken, so its mean needn't be the difference of the mean levels. A carrier counts as spread if under about half of it lies in a sphere of 15 atoms' volume. So small a cell can't hold a shallow, hydrogen-like state. A state with no unpaired electron is spin-restricted. Each method has its own state of each charge, which is the lowest that it found before any correction, except that one with a spread carrier has to be 0.7 eV lower to count, and one with a carrier trapped elsewhere 0.5 eV. Charges that weren't tried can be lower, as the film itself can trap further carriers. A bond is any contact within 0.45 Å of the covalent radii's sum that no third atom bridges at over 80°. But two cations, or two anions, that have two N or O neighbours in common count as bonded only if they share a filled orbital near the gap. Formation energies have the Fermi level at the method's own valence edge, and exchange atoms with bcc Fe and ω-Ti. They leave out what the glass itself gained, where undoing the defect shows a gain. If the Fe held all the change, its formal valence would be the charge plus 4.", "charges_tried": ["+1", "0", "−1", "−2", "−3"], "sites": 6, "levels": [{"charges": "+1/0", "above_valence_edge_in_hse06_ev": null, "below_conduction_edge_in_hse06_ev": null, "above_valence_edge_by_site_in_hse06_ev": [1.87, null, 2.26, null, null, 2.46], "above_valence_edge_where_all_carriers_are_on_or_beside_the_defect_in_hse06_ev": null, "above_valence_edge_in_r2scan_ev": null, "notes_on_hse06": ["At 3 of the 6 sites there is no value, as at charge +1 two holes may do better in the bond that they make in the cell with nothing added, which the search didn't settle.", "At 2 of the 6 sites a carrier lies mainly on the film's atoms beyond the defect's first neighbours at charge +1, in a trap that the film has anyway or that the defect made."]}, {"charges": "0/−1", "above_valence_edge_in_hse06_ev": {"mean": 1.16, "standard_deviation": 0.14, "sites": 6}, "below_conduction_edge_in_hse06_ev": {"mean": 3.08, "standard_deviation": 0.13, "sites": 6}, "above_valence_edge_by_site_in_hse06_ev": [1.39, 0.99, 1.16, 1.13, 1.23, 1.08], "above_valence_edge_in_r2scan_ev": {"mean": 1.04, "standard_deviation": 0.13, "sites": 6}}, {"charges": "−1/−2", "above_valence_edge_in_hse06_ev": {"mean": 3.19, "standard_deviation": 0.12, "sites": 6}, "below_conduction_edge_in_hse06_ev": {"mean": 1.05, "standard_deviation": 0.13, "sites": 6}, "above_valence_edge_by_site_in_hse06_ev": [3.24, 3.2, 3.02, 3.37, 3.1, 3.21], "above_valence_edge_in_r2scan_ev": {"mean": 2.61, "standard_deviation": 0.09, "sites": 6}}, {"charges": "−2/−3", "above_valence_edge_in_hse06_ev": {"mean": 3.66, "standard_deviation": 0.15, "sites": 6}, "below_conduction_edge_in_hse06_ev": {"mean": 0.59, "standard_deviation": 0.15, "sites": 6}, "above_valence_edge_by_site_in_hse06_ev": [3.5, 3.72, 3.69, 3.53, 3.9, 3.59], "above_valence_edge_in_r2scan_ev": {"mean": 3.02, "standard_deviation": 0.09, "sites": 6}, "notes_on_hse06": ["At all 6 sites a carrier lies mainly on the film's atoms beyond the defect's first neighbours at charge −3, in a trap that the film has anyway or that the defect made."]}, {"charges": "+1/−1", "above_valence_edge_in_hse06_ev": null, "below_conduction_edge_in_hse06_ev": null, "above_valence_edge_by_site_in_hse06_ev": [1.63, null, 1.71, null, null, 1.77], "above_valence_edge_where_all_carriers_are_on_or_beside_the_defect_in_hse06_ev": null, "above_valence_edge_in_r2scan_ev": null, "notes_on_hse06": ["At 3 of the 6 sites there is no value, as at charge +1 two holes may do better in the bond that they make in the cell with nothing added, which the search didn't settle.", "At 2 of the 6 sites a carrier lies mainly on the film's atoms beyond the defect's first neighbours at charge +1, in a trap that the film has anyway or that the defect made."]}], "vertical_levels": [{"from_charge": "+1", "to_charge": "0", "above_valence_edge_in_hse06_ev": null, "below_conduction_edge_in_hse06_ev": null, "above_valence_edge_by_site_in_hse06_ev": [null, null, 3.82, null, null, null], "notes_on_hse06": ["At 5 of the 6 sites there is no value, as a carrier lay away from the defect, the orbital nearest the gap wasn't the defect's, the changed state wasn't found on it, a calculation failed, or a relaxed state is in doubt. Any mean leaves such sites out."]}, {"from_charge": "0", "to_charge": "−1", "above_valence_edge_in_hse06_ev": {"mean": 2.57, "standard_deviation": 0.24, "sites": 6}, "below_conduction_edge_in_hse06_ev": {"mean": 1.67, "standard_deviation": 0.24, "sites": 6}, "above_valence_edge_by_site_in_hse06_ev": [2.87, 2.19, 2.75, 2.52, 2.63, 2.44]}, {"from_charge": "−1", "to_charge": "0", "above_valence_edge_in_hse06_ev": {"mean": 0.07, "standard_deviation": 0.06, "sites": 4}, "below_conduction_edge_in_hse06_ev": {"mean": 4.18, "standard_deviation": 0.07, "sites": 4}, "above_valence_edge_by_site_in_hse06_ev": [0.15, 0.0, null, 0.07, 0.07, null], "notes_on_hse06": ["At 1 of the 6 sites it lies within the valence band.", "At 2 of the 6 sites there is no value, as a carrier lay away from the defect, the orbital nearest the gap wasn't the defect's, the changed state wasn't found on it, or a calculation failed. Any mean leaves such sites out."]}, {"from_charge": "−1", "to_charge": "−2", "above_valence_edge_in_hse06_ev": {"mean": 4.12, "standard_deviation": 0.07, "sites": 6}, "below_conduction_edge_in_hse06_ev": {"mean": 0.12, "standard_deviation": 0.06, "sites": 6}, "above_valence_edge_by_site_in_hse06_ev": [4.19, 4.12, 4.09, 4.22, 4.04, 4.06]}, {"from_charge": "−2", "to_charge": "−1", "above_valence_edge_in_hse06_ev": {"mean": 2.25, "standard_deviation": 0.17, "sites": 6}, "below_conduction_edge_in_hse06_ev": {"mean": 2.0, "standard_deviation": 0.19, "sites": 6}, "above_valence_edge_by_site_in_hse06_ev": [2.32, 2.21, 1.98, 2.45, 2.15, 2.36]}], "u_by_charge_in_hse06_ev": {"−1": {"mean": 2.03, "standard_deviation": 0.19, "sites": 6}}, "states_in_hse06": [{"charge": "+1", "sites_by_where_its_carriers_lie": null, "sites_where_it_is_the_lowest_of_the_charges_tried_somewhere_in_the_gap": 3, "sites_where_the_lowest_charge_is_unknown_as_one_has_no_energy": 3, "sites_by_unpaired_electrons": null, "sites_by_element_with_most_spin": null, "sites_with_a_new_bond_between_anions": null, "spin_on_the_added_Fe_where_the_state_has_unpaired_electrons": null, "bonds_of_the_added_Fe": null, "formation_energy_in_r2scan_ev": null}, {"charge": "0", "sites_by_where_its_carriers_lie": {"on or beside the defect": 6}, "sites_where_it_is_the_lowest_of_the_charges_tried_somewhere_in_the_gap": 0, "sites_where_the_lowest_charge_is_unknown_as_one_has_no_energy": 3, "sites_by_unpaired_electrons": {"4": 6}, "sites_by_element_with_most_spin": {"Fe": 6}, "spin_on_the_added_Fe_where_the_state_has_unpaired_electrons": {"mean": 3.48, "standard_deviation": 0.05, "sites": 6}, "bonds_of_the_added_Fe": {"O": {"mean_number": 5.0, "mean_length_angstrom": 1.87}}, "formation_energy_in_r2scan_ev": {"mean": 6.17, "standard_deviation": 0.2, "sites": 6}}, {"charge": "−1", "sites_by_where_its_carriers_lie": {"on or beside the defect": 6}, "sites_where_it_is_the_lowest_of_the_charges_tried_somewhere_in_the_gap": 3, "sites_where_the_lowest_charge_is_unknown_as_one_has_no_energy": 3, "sites_by_unpaired_electrons": {"5": 6}, "sites_by_element_with_most_spin": {"Fe": 6}, "spin_on_the_added_Fe_where_the_state_has_unpaired_electrons": {"mean": 4.23, "standard_deviation": 0.02, "sites": 6}, "bonds_of_the_added_Fe": {"O": {"mean_number": 5.7, "mean_length_angstrom": 2.03}}, "formation_energy_in_r2scan_ev": {"mean": 7.21, "standard_deviation": 0.12, "sites": 6}}, {"charge": "−2", "sites_by_where_its_carriers_lie": {"on or beside the defect": 6}, "sites_where_it_is_the_lowest_of_the_charges_tried_somewhere_in_the_gap": 3, "sites_where_the_lowest_charge_is_unknown_as_one_has_no_energy": 3, "sites_by_unpaired_electrons": {"4": 6}, "sites_by_element_with_most_spin": {"Fe": 6}, "spin_on_the_added_Fe_where_the_state_has_unpaired_electrons": {"mean": 3.67, "standard_deviation": 0.01, "sites": 6}, "bonds_of_the_added_Fe": {"O": {"mean_number": 4.8, "mean_length_angstrom": 2.05}}, "formation_energy_in_r2scan_ev": {"mean": 9.81, "standard_deviation": 0.14, "sites": 6}}, {"charge": "−3", "sites_by_where_its_carriers_lie": {"some trapped elsewhere in the film": 6}, "sites_where_it_is_the_lowest_of_the_charges_tried_somewhere_in_the_gap": 3, "sites_where_the_lowest_charge_is_unknown_as_one_has_no_energy": 3, "sites_by_unpaired_electrons": {"5": 3, "3": 3}, "sites_by_element_with_most_spin": {"Fe": 6}, "spin_on_the_added_Fe_where_the_state_has_unpaired_electrons": {"mean": 3.67, "standard_deviation": 0.01, "sites": 6}, "bonds_of_the_added_Fe": {"O": {"mean_number": 4.8, "mean_length_angstrom": 2.05}}, "formation_energy_in_r2scan_ev": {"mean": 12.84, "standard_deviation": 0.17, "sites": 6}}], "film": {"cells": 6, "atoms_in_a_cell": {"O": 72, "Ti": 36}, "atoms_of_all_its_cells_by_number_of_bonds_in_r2scan": {"O": {"2": 92, "3": 292, "4": 48}, "Ti": {"4": 3, "5": 57, "6": 137, "7": 19}}, "density_in_r2scan_rvv10_g_per_cm3": 3.85, "static_dielectric_constant_in_r2scan": 33.0, "electronic_dielectric_constant_in_r2scan": 5.6, "gap_in_hse06_ev": 4.24, "gap_in_r2scan_ev": 2.98, "cells_found_to_trap_one_hole_stably_with_nothing_added_in_hse06": "6 of 6", "level_of_that_hole_above_valence_edge_in_hse06_ev": {"mean": 1.12, "standard_deviation": 0.08, "sites": 6}, "cells_found_to_trap_one_electron_stably_with_nothing_added_in_hse06": "6 of 6", "level_of_that_electron_above_valence_edge_in_hse06_ev": {"mean": 3.54, "standard_deviation": 0.08, "sites": 6}}, "run_times": ["a batch of r²SCAN relaxations in our DFT code, 140 runs (108 atoms): 12 to 883 s each on 16 vCPUs (AMD EPYC, Intel Xeon).", "a batch of HSE06 relaxations in our DFT code, 50 runs (108 atoms): 41 to 3,191 s each on 16 vCPUs (AMD EPYC, Intel Xeon).", "a batch of HSE06 single points in our DFT code, 6 runs (108 atoms): 376 to 624 s each on 16 vCPUs (AMD EPYC).", "a further HSE06 relaxation in our DFT code, 4 runs (108 atoms): 140 to 775 s each on 16 vCPUs (Intel Xeon).", "a further r²SCAN relaxation in our DFT code, 3 runs (108 atoms): 42 to 66 s each on 16 vCPUs (Intel Xeon)."]}